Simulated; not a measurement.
{"layers_of": "H", "formula": "H", "series": "Only the coverage changes.", "face": "Co(0001)", "about": "Part of a network of reactions for the thermal atomic layer deposition of Co on itself. The slab was cut from the crystal at rev-vdW-DF2's lattice (a = 2.478, c = 4.003 Å), and is 6.0 Å thick, with its lowest 50% of atoms held. It's a magnet in rev-vdW-DF2, with up to 1.7 μB on an atom, and the learned potentials that proposed its structures take no spin. In rev-vdW-DF2's tests of this slab with Cl, CO and an adatom, a finer k-mesh than the energies' moved an energy of adsorption by up to 0.02 eV (1.2%), a wider cell (where the site was the same) by 0.01 eV (0.7%), and more held layers by 0.02 eV (0.9%), where the percentages are of those energies' mean size. r²SCAN+rVV10 makes the clean slab a stronger magnet than rev-vdW-DF2 does (1.80 μB an atom against 1.67), and can stand apart on it: counted from CH₄ and H₂, it puts a C atom 0.67 eV higher, against at most 0.13 on the pure metals without spin.", "method": "Plane-wave PAW DFT in our DFT code. rev-vdW-DF2 made the structures and vibrations, from starts that learned potentials proposed, and r²SCAN+rVV10, optB88-vdW and RPBE are single points on those structures. optB88-vdW is close kin to rev-vdW-DF2, so their agreement shows little. RPBE has no dispersion, so it binds large fragments too weakly, to the slab and to each other. A star marks what is adsorbed. Energies are electronic, with no zero-point energy unless they say so. PET-MAD ran with D3 dispersion. The slab is Co64, with its lowest 32 atoms held, in a cell of 0.85 nm² by 20 Å, with a dipole correction. Its k-mesh is 2×2 shifted for structures and 3×3 shifted for energies, which are extrapolated from a Gaussian smearing of 0.2 eV. Each energy had a search for lower electronic states. rev-vdW-DF2's also tested for a magnet, and the other methods have spin only where it found one. Each layer is the lowest that was found with every copy whole and touching the slab, and with no atom of the slab over about 1.8 Å from its site. It has to repeat with the cell, so an order that doesn't fit is missed. Copies may not come within bonding distance, of about 1.25 single bonds, except by metal, Si or B atoms, or as bare P. Nothing here tests a layer against breaking up, or against a compound of the film.", "known_errors": ["Against 9 binding energies of H, O and small molecules on Ru, Rh and Ir, derived from measurements, the mean absolute error was 0.33 eV (29% of the mean size) in rev-vdW-DF2, 0.49 (43%) in r²SCAN+rVV10, 0.33 (29%) in optB88-vdW and 0.29 (25%) in RPBE. In rev-vdW-DF2, all of them were too strong. RPBE's error is mostly that of NH₃ and two alkanes, which it binds too weakly or not at all. In rev-vdW-DF2, 7 differences between them of over 0.2 eV (0.61 on average) were 25% off, and 100% had the right sign. So rev-vdW-DF2 missed our pass mark (0.2 eV and 25%, with differences under 50% off and 85% right in sign). Trends between faces are barely tested. No measured case had a halogen, a precursor or a large ligand, or was on Mo or a compound.", "Against the 7 densest layers seen in vacuum on Ru and Rh, the mean absolute error was 0.10 of a layer (17% of the mean size) in rev-vdW-DF2, 0.14 (23%) in r²SCAN+rVV10, 0.10 (17%) in optB88-vdW and 0.08 (14%) in RPBE. Ours end where one more molecule binds by under 30 kT, partly at assumed temperatures, and Cl's and Br's were 56% and 31% too dense in rev-vdW-DF2, though slow sticking may limit the measured ones. Against 2 measured falls of binding with coverage on Ru, the mean absolute error was 0.18 eV (41% of the mean size) in rev-vdW-DF2, 0.15 (34%) in r²SCAN+rVV10, 0.18 (40%) in optB88-vdW and 0.07 (16%) in RPBE. So rev-vdW-DF2 met our pass mark (20% in the layers, and 0.2 eV and 50% in the falls). No measured case was of a large ligand, or on Mo or a compound.", "For 42 random fragments and faces, a search twice as long from another seed differed by 0.010 eV a copy on average over 216 counts (4% of their mean change with coverage), and 0.24 at worst, where no atom of the slab had moved by over 0.8 Å. Where one had, it was 0.037 eV a copy on average over 69 counts (11% of their mean change with coverage), and 0.23 at worst.", "In 54 random cases with no spin in the narrower cells, VASP's r²SCAN+rVV10 gave the changes in a copy's mean energy with coverage within 0.011 eV of this program's on average (2.4% of their mean size), and 0.05 eV at worst."], "search": "At each count the learned potential PET-MAD began 64 to 96 relaxations, of ordered and random arrangements and of changes to the lowest. Another learned potential also ranked the lowest, with short anneals. DFT relaxed up to 4 of each count, and a lower one may exist.", "reaction": "½ H2(g) → H*", "how_to_read": "A further copy's energy is the mean for those added since the row before. Structures have z from the clean slab's highest atom. Only the last listed copy vibrates, with everything else still, and it needn't be a typical one.", "clean_face_in_rev-vdW-DF2": {"sides_Å": [[9.91, 0.0], [-4.96, 8.58]], "repeats_of_its_smallest_cell": 16, "work_function_eV": 5.21, "highest_atoms_Å": "Co 0.00 1.43 -1.94; Co -1.24 3.57 -1.94; Co -2.48 5.72 -1.94; Co -3.72 7.87 -1.94; Co 2.48 1.43 -1.94; Co 1.24 3.57 -1.94; Co 0.00 5.72 -1.94; Co -1.24 7.87 -1.94; Co 4.96 1.43 -1.94; Co 3.72 3.57 -1.94; Co 2.48 5.72 -1.94; Co 1.24 7.87 -1.94; Co 7.44 1.43 -1.94; Co 6.20 3.58 -1.94; Co 4.96 5.72 -1.94; Co 3.72 7.87 -1.94; Co 1.24 0.71 0.00; Co 0.00 2.86 0.00; Co -1.24 5.01 0.00; Co -2.48 7.15 0.00; Co 3.72 0.72 0.00; Co 2.47 2.86 0.00; Co 1.24 5.01 0.00; Co 0.00 7.15 0.00; Co 6.19 0.71 0.00; Co 4.95 2.86 0.00; Co 3.72 5.01 0.00; Co 2.48 7.15 0.00; Co 8.67 0.71 0.00; Co 7.43 2.86 0.00; Co 6.19 5.01 0.00; Co 4.95 7.15 0.00"}, "layers": [{"copies": 1, "per_nm²": 1.2, "each_further_copy_eV": {"rev-vdW-DF2": -0.55, "r²SCAN+rVV10": -0.65, "optB88-vdW": -0.51, "RPBE": -0.44, "range": "0.21 eV, 39% of their mean size (0.14 eV without RPBE)", "signs": "agree"}, "in_rev-vdW-DF2": {"copies_by_their_bonds": {"H to 3 Co": 1}, "bonds_to_the_slab_Å": {"H–Co": "1.74"}, "mean_bader_charge_e": -0.3, "work_function_eV": 5.2, "moment_of_the_cell_μB": {"clean": 106.89, "with_it": 106.62}, "largest_move_of_a_slab_atom_Å": 0.04, "the_last_copy's_wavenumbers_cm-1": "858 872 1123", "structure_Å": "H 0.01 -0.01 1.01"}}, {"copies": 4, "per_nm²": 4.7, "each_further_copy_eV": {"rev-vdW-DF2": -0.53, "r²SCAN+rVV10": -0.62, "optB88-vdW": -0.48, "RPBE": -0.35, "range": "0.27 eV, 55% of their mean size (0.14 eV without RPBE)", "signs": "agree"}, "mean_of_all_copies_eV": {"rev-vdW-DF2": -0.54, "r²SCAN+rVV10": -0.62, "optB88-vdW": -0.49, "RPBE": -0.37}, "in_rev-vdW-DF2": {"copies_by_their_bonds": {"H to 3 Co": 4}, "bonds_to_the_slab_Å": {"H–Co": "1.73 to 1.75"}, "to_the_nearest_other_copy_Å": "2.89 to 4.95", "mean_bader_charge_e": -0.3, "work_function_eV": 5.2, "moment_of_the_cell_μB": {"clean": 106.89, "with_it": 105.61}, "largest_move_of_a_slab_atom_Å": 0.05, "the_last_copy's_wavenumbers_cm-1": "873 898 1136", "structure_Å": "H 3.73 7.86 1.03; H 3.72 2.15 0.98; H 1.23 6.42 0.99; H -1.23 2.16 0.99"}}, {"copies": 6, "per_nm²": 7.1, "each_further_copy_eV": {"rev-vdW-DF2": -0.54, "r²SCAN+rVV10": -0.6, "optB88-vdW": -0.49, "RPBE": -0.37, "range": "0.23 eV, 46% of their mean size (0.11 eV without RPBE)", "signs": "agree"}, "mean_of_all_copies_eV": {"rev-vdW-DF2": -0.54, "r²SCAN+rVV10": -0.62, "optB88-vdW": -0.49, "RPBE": -0.37}, "in_rev-vdW-DF2": {"copies_by_their_bonds": {"H to 3 Co": 6}, "bonds_to_the_slab_Å": {"H–Co": "1.72 to 1.74"}, "to_the_nearest_other_copy_Å": "2.86 to 2.88", "mean_bader_charge_e": -0.29, "work_function_eV": 5.21, "moment_of_the_cell_μB": {"clean": 106.89, "with_it": 104.94}, "largest_move_of_a_slab_atom_Å": 0.05, "the_last_copy's_wavenumbers_cm-1": "883 904 1134", "structure_Å": "H 3.72 7.86 1.03; H 3.72 2.16 0.98; H 1.25 6.42 0.99; H -1.24 7.86 1.03; H -3.71 6.42 0.99; H -1.24 2.16 0.98"}}, {"copies": 8, "per_nm²": 9.4, "each_further_copy_eV": {"rev-vdW-DF2": -0.51, "r²SCAN+rVV10": -0.55, "optB88-vdW": -0.45, "RPBE": -0.31, "range": "0.24 eV, 53% of their mean size (0.10 eV without RPBE)", "signs": "agree"}, "mean_of_all_copies_eV": {"rev-vdW-DF2": -0.53, "r²SCAN+rVV10": -0.6, "optB88-vdW": -0.48, "RPBE": -0.36}, "in_rev-vdW-DF2": {"copies_by_their_bonds": {"H to 3 Co": 8}, "bonds_to_the_slab_Å": {"H–Co": "1.70 to 1.78"}, "to_the_nearest_other_copy_Å": "2.50 to 2.86", "mean_bader_charge_e": -0.29, "work_function_eV": 5.21, "moment_of_the_cell_μB": {"clean": 106.89, "with_it": 104.24}, "largest_move_of_a_slab_atom_Å": 0.04, "the_last_copy's_wavenumbers_cm-1": "882 906 1150", "structure_Å": "H 1.22 3.59 1.01; H 3.70 7.88 1.01; H 3.72 2.11 0.98; H 1.25 6.43 0.99; H -1.23 7.87 1.00; H -3.69 6.45 0.98; H 5.01 4.26 0.97; H -1.25 2.15 0.99"}}, {"copies": 10, "per_nm²": 11.8, "each_further_copy_eV": {"rev-vdW-DF2": -0.43, "r²SCAN+rVV10": -0.42, "optB88-vdW": -0.38, "RPBE": -0.23, "range": "0.20 eV, 55% of their mean size (0.05 eV without RPBE)", "signs": "agree"}, "mean_of_all_copies_eV": {"rev-vdW-DF2": -0.51, "r²SCAN+rVV10": -0.56, "optB88-vdW": -0.46, "RPBE": -0.33}, "in_rev-vdW-DF2": {"copies_by_their_bonds": {"H to 3 Co": 10}, "bonds_to_the_slab_Å": {"H–Co": "1.70 to 1.74"}, "to_the_nearest_other_copy_Å": "2.50 to 2.85", "mean_bader_charge_e": -0.28, "work_function_eV": 5.2, "moment_of_the_cell_μB": {"clean": 106.89, "with_it": 103.01}, "largest_move_of_a_slab_atom_Å": 0.07, "the_last_copy's_wavenumbers_cm-1": "907 965 1160", "structure_Å": "H 6.20 2.13 0.96; H 1.24 3.59 1.00; H 3.71 7.87 1.00; H 3.68 2.13 0.98; H 1.24 6.44 0.98; H -1.24 7.87 1.00; H -3.72 6.48 0.98; H 4.94 4.30 0.96; H 7.45 4.30 0.96; H -1.20 2.12 0.98"}}, {"copies": 12, "per_nm²": 14.1, "each_further_copy_eV": {"rev-vdW-DF2": -0.39, "r²SCAN+rVV10": -0.29, "optB88-vdW": -0.34, "RPBE": -0.18, "range": "0.21 eV, 70% of their mean size (0.10 eV without RPBE)", "signs": "agree"}, "mean_of_all_copies_eV": {"rev-vdW-DF2": -0.49, "r²SCAN+rVV10": -0.52, "optB88-vdW": -0.44, "RPBE": -0.31}, "in_rev-vdW-DF2": {"copies_by_their_bonds": {"H to 3 Co": 12}, "bonds_to_the_slab_Å": {"H–Co": "1.69 to 1.73"}, "to_the_nearest_other_copy_Å": "2.46 to 2.82", "mean_bader_charge_e": -0.27, "work_function_eV": 5.16, "moment_of_the_cell_μB": {"clean": 106.89, "with_it": 101.57}, "largest_move_of_a_slab_atom_Å": 0.06, "the_last_copy's_wavenumbers_cm-1": "906 960 1163", "structure_Å": "H -2.47 4.28 0.94; H 1.23 3.58 1.00; H 3.71 7.87 1.00; H 2.45 0.02 0.96; H 0.01 8.57 0.94; H 6.16 6.46 0.97; H 3.68 2.17 0.97; H 1.27 6.42 0.97; H 4.93 4.31 0.96; H -1.22 6.44 0.94; H 6.21 2.15 0.94; H 8.71 2.13 0.97"}}, {"copies": 14, "per_nm²": 16.5, "each_further_copy_eV": {"rev-vdW-DF2": -0.39, "r²SCAN+rVV10": -0.23, "optB88-vdW": -0.33, "RPBE": -0.17, "range": "0.22 eV, 79% of their mean size (0.16 eV without RPBE)", "signs": "agree"}, "mean_of_all_copies_eV": {"rev-vdW-DF2": -0.48, "r²SCAN+rVV10": -0.48, "optB88-vdW": -0.42, "RPBE": -0.29}, "in_rev-vdW-DF2": {"copies_by_their_bonds": {"H to 3 Co": 14}, "bonds_to_the_slab_Å": {"H–Co": "1.68 to 1.73"}, "to_the_nearest_other_copy_Å": "2.46 to 2.83", "mean_bader_charge_e": -0.26, "work_function_eV": 5.12, "moment_of_the_cell_μB": {"clean": 106.89, "with_it": 100.37}, "largest_move_of_a_slab_atom_Å": 0.04, "the_last_copy's_wavenumbers_cm-1": "956 1020 1183", "structure_Å": "H 0.00 4.29 0.93; H -1.24 2.11 0.95; H 3.72 7.87 0.99; H 1.27 6.46 0.95; H -1.24 6.44 0.92; H 7.43 4.29 0.92; H 6.21 2.14 0.94; H 0.01 8.57 0.94; H 4.95 4.32 0.94; H 3.71 2.15 0.95; H 2.45 -0.01 0.94; H 6.16 6.46 0.95; H 1.21 2.14 0.95; H 2.47 4.32 0.95"}}, {"copies": 16, "per_nm²": 18.8, "each_further_copy_eV": {"rev-vdW-DF2": -0.41, "r²SCAN+rVV10": -0.25, "optB88-vdW": -0.35, "RPBE": -0.2, "range": "0.21 eV, 69% of their mean size (0.16 eV without RPBE)", "signs": "agree"}, "mean_of_all_copies_eV": {"rev-vdW-DF2": -0.47, "r²SCAN+rVV10": -0.45, "optB88-vdW": -0.42, "RPBE": -0.28}, "in_rev-vdW-DF2": {"copies_by_their_bonds": {"H to 3 Co": 16}, "bonds_to_the_slab_Å": {"H–Co": "1.70"}, "to_the_nearest_other_copy_Å": "2.48", "mean_bader_charge_e": -0.26, "work_function_eV": 5.08, "moment_of_the_cell_μB": {"clean": 106.89, "with_it": 99.15}, "largest_move_of_a_slab_atom_Å": 0.02, "the_last_copy's_wavenumbers_cm-1": "1004 1016 1173", "structure_Å": "H -0.01 4.30 0.94; H 4.95 4.30 0.94; H 6.19 2.15 0.94; H 6.19 6.44 0.94; H 8.67 2.15 0.94; H -2.48 8.59 0.94; H 1.23 2.15 0.94; H 2.47 8.59 0.94; H 1.23 6.44 0.94; H 3.71 2.15 0.94; H 2.47 4.30 0.94; H -0.01 8.59 0.94; H 3.71 6.44 0.94; H 4.95 8.59 0.94; H -1.25 6.44 0.94; H 7.43 4.30 0.94"}}, {"copies": 18, "per_nm²": 21.2, "each_further_copy_eV": {"rev-vdW-DF2": 0.26, "r²SCAN+rVV10": 0.32, "optB88-vdW": 0.35, "RPBE": 0.46, "range": "0.20 eV, 58% of their mean size (0.09 eV without RPBE)", "signs": "agree"}, "mean_of_all_copies_eV": {"rev-vdW-DF2": -0.39, "r²SCAN+rVV10": -0.36, "optB88-vdW": -0.33, "RPBE": -0.19}, "in_rev-vdW-DF2": {"copies_by_their_bonds": {"H to 3 Co": 16, "H to 6 Co": 2}, "bonds_to_the_slab_Å": {"H–Co": "1.66 to 1.81"}, "to_the_nearest_other_copy_Å": "2.03 to 2.47", "copies_under_a_slab_atom": 2, "mean_bader_charge_e": -0.25, "work_function_eV": 5.09, "moment_of_the_cell_μB": {"clean": 106.89, "with_it": 98.04}, "largest_move_of_a_slab_atom_Å": 0.1, "the_last_copy_is_bonded": "H to 3 Co", "the_last_copy's_wavenumbers_cm-1": "983 1025 1188", "structure_Å": "H -3.72 6.44 0.97; H 3.72 6.43 1.03; H 2.48 4.29 0.95; H 3.72 6.45 -1.00; H -1.25 2.16 0.96; H -0.01 8.59 0.93; H 1.24 2.15 0.95; H -1.24 6.44 0.94; H 7.42 0.01 0.97; H -0.01 4.30 0.95; H -2.48 8.60 0.95; H 1.22 6.44 0.96; H 0.01 0.00 1.03; H -4.96 8.58 -1.00; H 3.72 2.15 0.93; H 7.43 4.29 0.94; H 6.19 2.15 0.93; H 4.95 4.29 0.95"}}, {"copies": 20, "per_nm²": 23.5, "each_further_copy_eV": {"rev-vdW-DF2": 0.24, "r²SCAN+rVV10": 0.26, "optB88-vdW": 0.32, "RPBE": 0.41, "range": "0.17 eV, 55% of their mean size (0.08 eV without RPBE)", "signs": "agree"}, "mean_of_all_copies_eV": {"rev-vdW-DF2": -0.33, "r²SCAN+rVV10": -0.3, "optB88-vdW": -0.26, "RPBE": -0.13}, "in_rev-vdW-DF2": {"copies_by_their_bonds": {"H to 3 Co": 16, "H to 6 Co": 4}, "bonds_to_the_slab_Å": {"H–Co": "1.66 to 1.83"}, "to_the_nearest_other_copy_Å": "2.04 to 2.45", "copies_under_a_slab_atom": 4, "mean_bader_charge_e": -0.25, "work_function_eV": 5.09, "moment_of_the_cell_μB": {"clean": 106.89, "with_it": 96.92}, "largest_move_of_a_slab_atom_Å": 0.11, "the_last_copy_is_bonded": "H to 3 Co", "the_last_copy's_wavenumbers_cm-1": "811 903 1235", "structure_Å": "H 6.19 2.16 -0.98; H 1.24 2.16 -0.98; H 2.48 4.29 0.97; H 4.96 4.29 0.97; H -0.01 8.56 1.00; H -2.48 8.56 1.00; H 6.19 2.17 1.06; H 1.24 2.17 1.06; H 3.71 6.44 0.95; H -2.48 4.29 0.97; H 4.95 8.55 1.00; H -1.24 2.16 -0.98; H 1.24 6.44 0.95; H -3.72 6.44 0.95; H 8.67 2.17 1.06; H -1.24 6.44 0.95; H 0.00 4.29 0.97; H 2.47 8.55 1.00; H 3.72 2.16 -0.99; H 3.72 2.17 1.06"}}], "denser_layers": "The search stopped at our limit of 24 copies a nm². The last rows may lie past any real saturation.", "whether_the_methods_agree_on_further_copies": {"margin_eV": 0.05, "on_each_member's_sign": {"agree": 10, "disagree": 0}, "on_each_pair's_order": {"agree": 32, "disagree": 0, "too_close_to_tell": 13}}, "doubts": ["Some of these results are doubtful; see the notes after them."], "notes_on_the_results": {"doubts": ["The layer of 8 changes the cell's moment by -2.7 μB in rev-vdW-DF2, but by +0.1 in r²SCAN+rVV10, so their magnetic states may differ.", "The layer of 10 changes the cell's moment by -3.9 μB in rev-vdW-DF2, but by +0.2 in r²SCAN+rVV10, so their magnetic states may differ.", "The layer of 12 changes the cell's moment by -5.3 μB in rev-vdW-DF2, but by +0.3 in r²SCAN+rVV10, so their magnetic states may differ.", "The layer of 14 changes the cell's moment by -6.5 μB in rev-vdW-DF2, but by -0.4 in r²SCAN+rVV10, so their magnetic states may differ.", "The layer of 16 changes the cell's moment by -7.7 μB in rev-vdW-DF2, but by -1.2 in r²SCAN+rVV10, so their magnetic states may differ.", "The layer of 18 changes the cell's moment by -8.8 μB in rev-vdW-DF2, but by -2.3 in r²SCAN+rVV10, so their magnetic states may differ.", "The layer of 20 changes the cell's moment by -10.0 μB in rev-vdW-DF2, but by -3.3 in r²SCAN+rVV10, so their magnetic states may differ."]}, "run_times": ["a search for a fragment's layers with the learned potential PET-MAD (84 atoms): 1,332 s on 16 vCPUs (Intel Xeon).", "anneals by molecular dynamics, and relaxations with a learned potential, and not DFT, 10 runs (65 to 84 atoms): 57 to 164 s each on one shared H100.", "relaxations with a learned potential, and not DFT, 10 runs (65 to 84 atoms): 1 to 2 s each on one shared H100.", "rev-vdW-DF2 relaxation of a slab in our DFT code, 39 runs (64 to 84 atoms): 64 to 520 s each on 16 vCPUs (AMD EPYC, Intel Xeon).", "rev-vdW-DF2 single point on a slab in our DFT code, with a search for lower electronic states, 12 runs (64 to 84 atoms): 111 to 448 s each on 16 vCPUs (AMD EPYC, Intel Xeon).", "r²SCAN+rVV10 single point on a slab in our DFT code, with a search for lower electronic states, 11 runs (64 to 84 atoms): 212 to 797 s each on 16 vCPUs (AMD EPYC, Intel Xeon).", "optB88-vdW single point on a slab in our DFT code, with a search for lower electronic states, 11 runs (64 to 84 atoms): 117 to 443 s each on 16 vCPUs (AMD EPYC, Intel Xeon).", "RPBE single point on a slab in our DFT code, with a search for lower electronic states, 11 runs (64 to 84 atoms): 95 to 714 s each on 16 vCPUs (AMD EPYC, Intel Xeon).", "rev-vdW-DF2 force constants of an adsorbate by finite differences in our DFT code, 10 runs (65 to 84 atoms): 119 to 588 s each on 16 vCPUs (AMD EPYC, Intel Xeon)."]}